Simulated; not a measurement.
{"formula": "Pd2Si", "space_group": "P-62m", "property": "relaxed structure and ground state", "method": {"name": "MS2", "program": "VASP 6.6.1", "in_general": "The crystal is relaxed with density functional theory in VASP, a plane-wave PAW code, using MS2, a meta-GGA functional, with spin. DFT starts from a learned potential's guess (PET-MAD or PET-OMat) where that lies near the starting structure, and from the starting structure too where the guess goes far. A few collinear magnetic orders are tried wherever a moment survives, and the relaxation keeps the starting symmetry unless such an order lowers it. All this is at 0 K, for perfectly ordered crystals, without zero-point energy, spin–orbit coupling, a Hubbard U or long-range dispersion forces. VASP gives the energies, forces and stresses, and our own optimiser moves the atoms and the cell, with the stress corrected for the finite cutoff. In our tests, runs on one structure settled in states up to 0.17 eV per atom apart, and volumes were up to 8% too small."}, "structure": {"cell": {"a": 6.463, "c": 3.455}, "sites": [["Pd", "3f", 0.3944, 0, 0], ["Pd", "3g", 0.7355, 0, 0.5], ["Si", "1a", 0, 0, 0], ["Si", "2d", "1/3", "2/3", 0.5]], "relaxed_in": "MS2", "starting_structure": "a measured one from the Crystallography Open Database", "before_relaxation": {"space_group": "P-62m", "cell": {"a": 6.496, "c": 3.433}, "sites": [["Pd", "3f", 0.3938, 0, 0], ["Pd", "3g", 0.7364, 0, 0.5], ["Si", "1a", 0, 0, 0], ["Si", "2d", "1/3", "2/3", 0.5]]}}, "values": {"volume_Å3_per_atom": 13.89, "density_g_per_cm3": 9.6, "formation_energy_eV_per_atom": -0.652, "band_gap_eV": 0.0, "magnetic_order": "none"}, "measured": ["Measured at an unlisted temperature: a = 6.496 Å and c = 3.433 Å (Acta Chemica Scandinavica 20, 2381, 1966; COD 9017376). The relaxed volume is 0.4% smaller. In the measured cell, the relaxed fractional coordinates put every atom within 0.01 Å of its measured place."], "notes_on_the_results": {"notes": ["Relaxed Pd₂Si: space group P-62m, 9 atoms in the primitive cell, 13.89 Å³ per atom, 9.60 g/cm³", "Neighbours: Pd1 has 5 Si (1 at 2.55 and 4 at 2.63 Å) and 6 Pd (2 at 2.80 and 4 at 2.84 Å). Pd2 has 4 Si (2 at 2.41 and 2 at 2.43 Å) and 8 Pd (2 at 2.80, 4 at 2.84 and 2 at 2.96 Å) [distorted cuboctahedron]. Si1 has 9 Pd (6 at 2.43 and 3 at 2.55 Å) [tricapped trigonal prism]. Si2 has 9 Pd (3 at 2.41 and 6 at 2.63 Å). The shortest Si–Si distance is 3.45 Å.", "Formation energy: −0.652 eV per atom, from fcc Pd (space group Fm-3m, ferromagnetic in MS2, unlike the real metal) and Si (space group Fd-3m).", "Magnetism: no moments. No lower state came from starting with parallel spins.", "Band gap (MS2): none, so it is a metal. Its electrons could fill whole bands, but these overlap the next by at least 1.75 eV. The density of states at the Fermi level, averaged over about 0.1 eV, is 0.19 per eV per atom."]}, "run_times": {"this_calculation": ["VASP, MS2 single point, 4 runs (9 atoms): from 75 s (225 k-points, light settings) to 4.9 min (432 k-points) on 4 vCPUs (AMD EPYC), summing to 10 min.", "The learned potential PET-OMat, finite-difference Hessian to precondition DFT's relaxation, 2 runs (9 atoms): 6 to 12 s each on 4 vCPUs.", "VASP, MS2 relaxation, 2 runs (9 atoms): 4.6 min (225 k-points, 4 steps) and 6.0 min (432 k-points, 3 steps) on 16 vCPUs (AMD EPYC).", "VASP, MS2 single point with band energies (9 atoms, 396 k-points, bands at 98 k-points): 3.1 min on 16 vCPUs (AMD EPYC).", "Together these used 4.4 vCPU-hours."]}}